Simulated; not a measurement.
{"formula": "Ca3Y2Pt4", "space_group": "P2_1/c", "property": "electric field gradients and quadrupole couplings", "method": {"name": "r²SCAN", "program": "dft", "known_error": "These runs use's own PAW data, which differ from the ground state's."}, "notes": ["The gradients are for atoms at rest. Vzz is the tensor's principal value of largest size. A coupling is the size of eQVzz/h, for the isotope's tabulated quadrupole moment Q (Stone, IAEA, INDC(NDS)-0833, 2021). A site's number counts its element's sites in the structure's order.", "Spin–orbit coupling is left out, which can move the gradients at and beside Pt. In our tests it moved some heavy elements' by next to nothing, and Bi's in Bi₂Se₃ by over half."], "caution": "Some of these results are doubtful; see the notes after them.", "values": {"sites": {"Ca1": {"Vzz_1e21_V_per_m2": -1.96, "asymmetry": 1.0, "isotope": "43Ca", "quadrupole_coupling_size_MHz": 1.93, "highest_NQR_line_MHz": 0.37}, "Ca2": {"Vzz_1e21_V_per_m2": 1.7, "asymmetry": 0.37, "isotope": "43Ca", "quadrupole_coupling_size_MHz": 1.68, "highest_NQR_line_MHz": 0.355}, "Y": {"Vzz_1e21_V_per_m2": 3.12, "asymmetry": 0.21}, "Pt1": {"Vzz_1e21_V_per_m2": -18.5, "asymmetry": 0.17, "Vzz_axis": "towards a neighbouring Pt"}, "Pt2": {"Vzz_1e21_V_per_m2": -14.3, "asymmetry": 0.82, "Vzz_axis": "towards a neighbouring Pt"}}}, "structure": {"cell": {"a": 7.78, "b": 7.79, "c": 7.214, "beta": 108.42}, "sites": [["Ca", "2a", 0, 0, 0], ["Ca", "4e", 0.2488, 0.1791, 0.7546], ["Y", "4e", 0.3169, 0.6858, 0.9358], ["Pt", "4e", 0.0406, 0.6357, 0.1277], ["Pt", "4e", 0.4304, 0.0262, 0.1589]], "relaxed_in": "r²SCAN", "starting_structure": "a calculated one from the Alexandria database"}, "ground_state": {"method": "r²SCAN", "program": "dft", "energy_above_hull_meV_per_atom": 48, "magnetic_order": "none"}, "notes_on_the_results": {"notes": ["By Löwdin's projections in the DFT code, Pt1's d orbitals hold 9.17 electrons, and dxy + dx²−y² − (dxz + dyz)/2 − dz² is +0.04, with z along the axis of Vzz; Pt2's d orbitals hold 9.16 electrons, and dxy + dx²−y² − (dxz + dyz)/2 − dz² is +0.04, with z along the axis of Vzz. These counts move charge from anions to cations, so they compare only between sites with like neighbours, and to about 0.03 electron. A positive imbalance makes Vzz more positive, but uneven p orbitals, which aren't counted, often outweigh it.", "The gradient at Pt1 and Pt2 is what is left of large parts that cancel.", "At Ca1, Ca2 and Y, a coarser mesh of k-points may change the gradient by up to a quarter, or by 0.04 × 10²¹ V/m² where it is small.", "We haven't compared a gradient at Pt1 and Pt2 with measurement, so the known error doesn't cover it.", "Where the asymmetry is near 1, Vzz's sign and axis say little."]}, "run_times": {"this_property": ["r²SCAN single point with electric field gradients (18 atoms, 448 k-points): 91 s on 16 vCPUs (Intel Xeon).", "r²SCAN single point with electric field gradients on a coarser k-mesh as a check (18 atoms, 240 k-points): 1.9 min on 4 vCPUs (Intel Xeon).", "r²SCAN single point (18 atoms, 240 k-points): 36 s on 16 vCPUs (Intel Xeon).", "Together these used 42 vCPU-minutes."]}}